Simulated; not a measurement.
{"formula": "CaMnO3", "space_group": "Pnma", "property": "quasiparticle band gap", "method": {"name": "G₀W₀ from r²SCAN, without phonons or spin–orbit coupling, but for the values that name the coupling", "program": "VASP 6.6.1", "known_error": "In our tests on 16 magnetic insulators of 3d metals, G₀W₀ from r²SCAN missed the measured gap, mostly an optical one, by 0.35 eV on average and by 1.1 at worst, and was usually too narrow."}, "notes": ["The d orbitals of Mn are filled as in the ground state, but neither r²SCAN nor G₀W₀ has a U.", "VASP gives the quasiparticle levels, in the ground state's magnetic order, and our own scripts extrapolate them in k-points and basis and interpolate them between k-points.", "Coordinates of k are in the reciprocal axes of the conventional cell.", "The remaining notes are on the crystal's structure and ground state.", "r²SCAN+U can choose the wrong magnetic order, or give one to a crystal that really has none."], "caution": "Some of these results are doubtful; see the notes after them.", "values": {"band_gap_eV": 2.27, "gap_type": "direct, or nearly so", "valence_top_at": "zone-boundary point k = (0.5, 0, 0.5)", "conduction_bottom_at": "zone-boundary point k = (0.5, 0, 0.5)", "least_direct_gap_eV": 2.27, "numerical_error_eV": 0.07, "band_gap_with_spin_orbit_eV": 2.27, "band_gap_in_r²SCAN_eV": 1.35, "quasiparticle_weight_at_valence_top": 0.69, "quasiparticle_weight_at_conduction_bottom": 0.69}, "measured": ["Measured: band gap 1.55 eV (onset of optical conductivity).", "Measured: optical gap 1.55 eV (at room temperature, from the onset of optical conductivity)."], "structure": {"cell": {"a": 5.281, "b": 7.433, "c": 5.248}, "sites": [["Ca", "4c", 0.0381, 0.25, 0.4929], ["Mn", "4a", 0, 0, 0], ["O", "4c", 0.4879, 0.25, 0.5697], ["O", "8d", 0.2121, 0.5361, 0.7112]], "relaxed_in": "r²SCAN+U (U = 1.7 eV on Mn)", "starting_structure": "a calculated one from the Materials Project"}, "ground_state": {"method": "r²SCAN+U", "program": "our DFT code", "energy_above_hull_meV_per_atom": 12, "band_gap_eV": 1.56, "magnetic_order": "antiferromagnetic"}, "notes_on_the_results": {"notes": ["Other k-points, in another valley or along a flat band, lie so near an edge in energy that whether the gap is direct is too close to tell.", "By their charge within the atoms' spheres, the states at the top are 44% O p and 42% Mn d, and those at the bottom 82% Mn d. In these runs r²SCAN's own gap is 1.35 eV, and these two states lie 1.40 eV apart in it. The electrons' permittivity ε∞, in the RPA on r²SCAN's orbitals, is 9.2 on the finest mesh, and 9.7 on the one before. The quasiparticles' weights Z are 0.69 at the top and 0.69 at the bottom.", "Convergence: meshes of 4 and 16 k-points, with the screening and the empty bands cut off at 100 eV, put the two edge states 2.50 eV apart. Extrapolating the mesh changes that by +0.01 eV, and extrapolating the basis by −0.23 eV. These steps are numerical, and only their sum is G₀W₀'s gap. The basis's effect was found on a coarse mesh, with cutoffs of up to 390 eV, and carried to these states by a fit on their orbitals. The gap's numerical error is about ±0.07 eV, mostly from the basis.", "With spin–orbit coupling and the spins along c, the gap is 2.27 eV. The shifts are those of like states in PBEsol+U, at the edges' k-points and others near them in energy. They are found in a fixed potential, so any reordering of the d orbitals is left out. Self-consistent r²SCAN+U was tried first, but didn't finish, or didn't reach this state or find its like levels."]}, "run_times": {"this_property": ["Our DFT code, r²SCAN+U single point with band energies (20 atoms, 192 k-points, bands at 3 k-points, spin-polarised): 21 s on 16 vCPUs (AMD EPYC)."]}}